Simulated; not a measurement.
{"formula": "C6H14Cl4N2Pd", "space_group": "P-1", "property": "spin–orbit splittings at the band edges", "method": {"name": "r²SCAN with spin–orbit coupling", "program": "dft", "known_error": "In our tests on 11 semiconductors with no atom heavier than tellurium, r²SCAN's split-off energies were typically 5% under the measured ones (in Carrier and Wei, arXiv:cond-mat/0403409), while its gaps are usually too narrow, and its spin splittings have had only one test against measurement (Sakano et al., arXiv:1205.3005)."}, "notes": ["The bands, and so the gap, were made self-consistent with spin–orbit coupling, with no atom moved.", "The crystal has an inversion, which with time reversal keeps every level twofold, so no band's spins are split.", "Coordinates of k are in the reciprocal axes of the conventional cell."], "caution": "The crystal's structure or ground state is in some doubt; see the notes after the results.", "values": {"r²SCAN_gap_without_the_coupling_eV": 1.84, "r²SCAN_gap_with_the_coupling_eV": 1.79, "valence_top_at": "zone-boundary point k = (0.5, 0.5, 0.5)", "conduction_bottom_at": "near k = (0.25, 0.25, 0.33)", "valence_spin_splitting_meV": 0, "valence_spin_splitting_coefficient_α_eV_Å": 0, "conduction_spin_splitting_meV": 0, "conduction_spin_splitting_coefficient_α_eV_Å": 0}, "structure": {"cell": {"a": 6.576, "b": 6.831, "c": 13.34, "alpha": 77.58, "beta": 81.57, "gamma": 72.54}, "sites": [["N", "2i", 0.179, 0.4867, 0.176], ["N", "2i", 0.4093, 0.329, 0.3213], ["H", "2i", 0.0329, 0.6569, 0.725], ["H", "2i", 0.0801, 0.3848, 0.7233], ["H", "2i", 0.084, 0.5534, 0.1153], ["H", "2i", 0.1429, 0.2888, 0.4241], ["H", "2i", 0.1755, 0.5462, 0.3965], ["H", "2i", 0.2117, 0.7675, 0.2012], ["H", "2i", 0.2141, 0.1917, 0.1414], ["H", "2i", 0.3618, 0.5607, 0.7828], ["H", "2i", 0.3477, 0.0542, 0.306], ["H", "2i", 0.3937, 0.6588, 0.1016], ["H", "2i", 0.4324, 0.2983, 0.0939], ["H", "2i", 0.4061, 0.9088, 0.7588], ["H", "2i", 0.5023, 0.3945, 0.6929], ["H", "2i", 0.5063, 0.2649, 0.3821], ["Pd", "1a", 0, 0, 0], ["Pd", "1b", 0, 0, 0.5], ["C", "2i", 0.0406, 0.4664, 0.2752], ["C", "2i", 0.1831, 0.411, 0.3636], ["C", "2i", 0.317, 0.2754, 0.1595], ["C", "2i", 0.3174, 0.6241, 0.1788], ["C", "2i", 0.4254, 0.1669, 0.2584], ["C", "2i", 0.4833, 0.5064, 0.256], ["Cl", "2i", 0.0604, 0.0324, 0.6611], ["Cl", "2i", 0.1581, 0.6918, 0.9389], ["Cl", "2i", 0.2567, 0.1502, 0.9041], ["Cl", "2i", 0.3387, 0.7698, 0.4851]], "relaxed_in": "r²SCAN+rVV10", "starting_structure": "a measured one from the Crystallography Open Database"}, "ground_state": {"method": "r²SCAN+rVV10", "program": "dft", "energy_above_hull_meV_per_atom": 132, "magnetic_order": "none"}, "notes_on_the_results": {"notes": ["Without the coupling, neither edge is a threefold level that lies clear of the other bands, so no split-off energy is given.", "The remaining notes are on the crystal's structure and ground state.", "In our tests on crystals of molecules, so narrow a gap in r²SCAN+rVV10 was typically 25 to 40% narrower than HSE06's."]}, "run_times": {"this_property": ["r²SCAN single point, 2 runs (54 atoms): 12 s (24 k-points) and 12 s (80 k-points) on 16 vCPUs.", "r²SCAN single point with band energies, 2 runs (54 atoms, 24 k-points): 15 s (bands at 78 k-points) and 27 s (bands at 60 k-points) on 16 vCPUs.", "r²SCAN+SOC single point with band energies (54 atoms, 24 k-points, with a search for the band edges over many further k-points): 39 s on 16 vCPUs (Intel Xeon).", "Together these used 28 vCPU-minutes."]}}